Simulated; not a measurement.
{"formula": "Sr2GeS4", "space_group": "Ama2", "property": "orbital make-up of the electronic states", "method": {"name": "r²SCAN+rVV10, with Löwdin's projections of the states", "program": "our DFT code", "known_error": "In our tests on 61 crystals, our DFT code and VASP agreed within 0.05 eV on a centre and 1 point on a share nine times in ten, but another choice of orbitals often changes a share by 10 to 60% of itself, and typically moves a centre by 0.1 eV, or by 0.3 for an early metal's d and 0.7 for a metal's p."}, "notes": ["Our DFT code projects the states on free atoms' orbitals, made orthogonal by Löwdin's method, and our own script averages over energy, so counts and shares are approximate.", "A shell's centre is the mean energy of the middle 80% of its filled states, over all its element's atoms, and its marks are the means around their 10% and 90% points. Its count includes its share of the bonds, so a formally empty shell has one too.", "Energies are from the valence-band top, and states are counted down to −17 eV. A shell may have gaps between its marks, so its centre is a mean and needn't be a level. Weight in a distant band can pull a mark far out, and the centre too.", "The shares of the highest filled and the lowest empty state are means over any states that are degenerate with them. Those within 0.3 eV can differ, since a flatter band nearby can outweigh that state.", "The rest of the states lies in shells that aren't named, such as most elements' outer s, or in no orbital, as between the atoms. Most metals' empty p shells aren't projected on, so their neighbours' counts and shares take in part of that weight.", "The empty d shell of Sr is projected on for the shares, and not for the counts.", "The d shell of Sr is wide enough to take in part of the neighbours' states, so its weight in the filled states can be too high.", "The remaining notes are on the crystal's structure and ground state.", "The gap in r²SCAN+rVV10 is typically 20 to 30% too narrow, by our tests."], "structure": {"cell": {"a": 9.811, "b": 10.161, "c": 7.133}, "sites": [["Sr", "4a", 0, 0, 0], ["Sr", "4b", 0.25, 0.188, 0.4507], ["Ge", "4b", 0.25, 0.2759, 0.9655], ["S", "4b", 0.25, 0.0816, 0.8195], ["S", "4b", 0.25, 0.4284, 0.7412], ["S", "8c", 0.0642, 0.2823, 0.1432]], "relaxed_in": "r²SCAN+rVV10", "starting_structure": "a calculated one from the Open Quantum Materials Database"}, "values": {"filled_shells": {"Ge 4s": {"electrons_per_atom": 1.2, "centre_eV": -9.45, "lower_mark_eV": -13.2, "upper_mark_eV": -6.4}, "Ge 4p": {"electrons_per_atom": 2.2, "centre_eV": null, "lower_mark_eV": null, "upper_mark_eV": -2.4}, "S 3p": {"electrons_per_atom": 5.0, "centre_eV": -1.52, "lower_mark_eV": -4.0, "upper_mark_eV": -0.3}}, "shares_within_0.3_eV_of_the_valence_band_top_percent": {"S 3p": 92, "Sr 4d": 5, "Ge 4p": 1, "the rest": 2}, "shares_within_0.3_eV_of_the_conduction_band_bottom_percent": {"Ge 4s": 38, "S 3p": 33, "Sr 4d": 22, "the rest": 7}, "shares_of_the_highest_filled_state_percent": {"S 3p": 91, "Sr 4d": 8, "the rest": 2}, "shares_of_the_lowest_empty_state_percent": {"Ge 4s": 40, "S 3p": 30, "Sr 4d": 23, "the rest": 6}}, "ground_state": {"method": "r²SCAN+rVV10", "program": "our DFT code", "energy_above_hull_meV_per_atom": 0, "magnetic_order": "none"}, "notes_on_the_results": {"notes": ["Part of Ge 4p lies far down, among the s bands, which pull its lower mark down to −11.6 eV, and can pull its centre too, which comes out at −5.85 eV, so neither is given as a value."]}, "run_times": {"this_property": ["Our DFT code, r²SCAN+rVV10 single point with density of states, 2 runs (14 atoms, 75 k-points, 600-point k-mesh for the density of states): 39 to 51 s each on 16 vCPUs (AMD EPYC).", "Of these, the runs added for the analysis of the shells (methods run: r²SCAN+rVV10) used 10 vCPU-minutes.", "Of these, the runs added for the analysis of the band edges (methods run: r²SCAN+rVV10) used 14 vCPU-minutes.", "A calculation may also rest on runs that weren't added for it."]}}